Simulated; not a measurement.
{"formula": "GdAlO3", "space_group": "Pnma", "property": "the electronic and static permittivities, Born charges and optical vibrations at Γ", "method": {"name": "the dielectric response, starting from the crystal as relaxed in r²SCAN+rVV10", "program": "our DFT code", "run_in": "PBEsol", "as_run": ["Perturbation theory here doesn't take r²SCAN+rVV10 with spin, so the crystal was relaxed again in PBEsol. Its cell is then 0.3% larger, and its gap on the k-mesh is 3.49 eV."], "in_general": "Perturbation theory gives the electronic permittivity and Born charges, without dispersion corrections. Where it can't take the ground state's functional, the crystal is relaxed in another. Harmonic vibrations give the ions' part. Against measurements, r²SCAN's electronic permittivity was typically 5% off (HSE06's 2%), at worst 31% high or 66% low, and the top frequency 3%. Across 120 crystals, r²SCAN's static permittivity was typically 4% off below 20, and 21% above. Our DFT code gives the electrons' response and force constants. A repeat uses VASP. Our own scripts take slopes where VASP gives only forces or Berry phases, impose symmetry and sum rules, find the modes, and apply Gonze and Lee's formulas.", "caveats": ["In our tests on other crystals, without a U, PBEsol's electronic permittivity was typically 10% above measurement, and more at narrow gaps."]}, "notes": ["Our DFT code calculated the response to a field and the vibrations at Γ by perturbation theory in PBEsol, for the relaxed crystal, in its magnetic order."], "structure": {"cell": {"a": 5.287, "b": 7.425, "c": 5.237}, "sites": [["Gd", "4c", 0.0381, 0.25, 0.4914], ["Al", "4a", 0, 0, 0], ["O", "4c", 0.4859, 0.25, 0.5734], ["O", "8d", 0.2154, 0.539, 0.7159]], "relaxed_in": "r²SCAN+rVV10", "starting_structure": "a measured one from the Crystallography Open Database"}, "values": {"electronic_permittivity": 4.57, "static_permittivity": 19.9, "refractive_index": 2.138, "birefringence": 0.034, "lowest_optical_vibration_at_Γ_in_cm⁻¹": 95, "highest_vibration_at_Γ_without_the_longitudinal_shift_in_cm⁻¹": 723, "highest_vibration_at_Γ_with_the_longitudinal_shift_in_cm⁻¹": 725}, "notes_on_the_results": {"notes": ["Perturbation theory here doesn't take r²SCAN+rVV10 with spin, so the crystal was relaxed again in PBEsol. Its cell is then 0.3% larger, and its gap on the k-mesh is 3.49 eV. In our tests on other crystals, without a U, PBEsol's electronic permittivity was typically 10% above measurement, and more at narrow gaps.", "Electronic permittivity ε∞, with the ions held: 4.57 along a, 4.50 along b and 4.64 along c, with a mean of 4.57. Well below the gap and above the vibrations, the mean gives a refractive index of 2.138, and the birefringence is 0.034.", "Born charges in e, as means over directions: Gd +4.11, Al +2.98, O1 −2.37 (principal values −2.67, −2.34 and −2.10), O2 −2.36.", "Static permittivity, with the ions free and the cell held: 20.1 along a, 19.1 along b and 20.5 along c, with a mean of 19.9. Of the 15.3 that the ions add to the mean, 3.39 comes from the vibration at 202 cm⁻¹ (kinetic energy 51% O, 31% Gd and 18% Al), 3.23 from that at 198 cm⁻¹ (54% O, 30% Gd and 16% Al) and 3.14 from that at 204 cm⁻¹ (48% O, 33% Gd and 18% Al). The lowest vibration that adds 0.1 or more is at 127 cm⁻¹ (90% Gd), and adds 0.26. The polar vibrations' mean frequency, weighted by what each adds and taken over inverse squares, is 231 cm⁻¹.", "Optical vibrations at Γ, without the longitudinal shift, run from 95 to 723 cm⁻¹, and number 57. The lowest one's kinetic energy is 95% Gd, and the highest one's 100% O. With the field that a long polar wave brings, the highest frequency in any direction is 725 cm⁻¹, and that vibration's kinetic energy is 66% O and 32% Al."]}, "run_times": {"this_calculation": ["Our DFT code, PBEsol single point, 2 runs (20 atoms, spin-polarised): 42 s (54 k-points) and 1.8 min (200 k-points) on 4 vCPUs (Intel Xeon).", "Our DFT code, PBEsol relaxation (20 atoms, 54 k-points, spin-polarised, 6 steps): 29 s on 16 vCPUs (AMD EPYC).", "Our DFT code, PBEsol single point with band energies, 2 runs (20 atoms, 200 k-points, spin-polarised): 21 s (bands at 13 k-points) and 29 s (bands at 81 k-points) on 16 vCPUs (AMD EPYC).", "Our DFT code, PBEsol DFPT Γ-point phonons, permittivity and Born charges with their ground state (20 atoms, 54 k-points, 96-point k-mesh for the field's response in a reduced basis, spin-polarised): 3.9 min on 16 vCPUs (AMD EPYC).", "Together these used 94 vCPU-minutes."]}}